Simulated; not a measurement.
{"formula": "Mg3(PO4)2", "space_group": "P2_1/c", "property": "electronic permittivity and Born charges", "method": {"name": "HSE06 perturbation theory, with the ions held, on the structure from r²SCAN", "program": "dft", "known_error": "In our tests of HSE06 on 19 crystals without moments, the electronic permittivity was typically 2% from the measured one, and at worst 35% too low."}, "notes": ["The indices and the reflectance, at normal incidence, hold well below the gap and above the vibrations, and the polarisability is by Clausius and Mossotti's relation. A single permittivity is a mean over directions, and the single index and the reflectance follow from the mean electronic permittivity. The principal indices are listed lowest first, and the birefringence is their spread.", "Tensors have x along a and y in the plane of a and b, and a Born tensor is that of the atom at its site's listed position, with a row for each direction of the field. An element's sites are numbered in the structure's order.", "The structure's stability wasn't tested in HSE06.", "The remaining notes are on the crystal's structure and ground state.", "The gap in r²SCAN is typically 20 to 30% too narrow, by our tests."], "values": {"electronic_permittivity": 2.5, "refractive_index": 1.58, "principal_refractive_indices": [1.558, 1.592, 1.594], "birefringence": 0.036, "reflectance_below_the_gap": 0.051, "electronic_polarisability_Å3_per_formula_unit": 11.3, "electronic_permittivity_tensor": [[2.47, 0, -0.06], [0, 2.54, 0], [-0.06, 0, 2.49]], "born_charges_e": [{"site": "Mg1", "mean": 2.04, "tensor": [[1.84, -0.16, -0.3], [0.02, 2.48, -0.07], [-0.36, 0.09, 1.79]]}, {"site": "Mg2", "mean": 2.17, "tensor": [[2.16, 0.02, -0.01], [-0.04, 2.02, 0.05], [-0.02, -0.06, 2.34]]}, {"site": "P", "mean": 3.24, "tensor": [[3.23, 0.02, -0.22], [-0.1, 3.33, -0.07], [-0.16, -0.01, 3.17]]}, {"site": "O1", "mean": -1.65, "tensor": [[-1.86, 0.22, -0.29], [0.21, -1.57, 0.19], [-0.23, 0.17, -1.52]]}, {"site": "O2", "mean": -1.61, "tensor": [[-1.2, 0.18, 0.15], [0.2, -2.35, 0.16], [0.15, 0.11, -1.28]]}, {"site": "O3", "mean": -1.58, "tensor": [[-1.26, 0.14, 0.01], [0.13, -1.32, -0.12], [0.04, -0.19, -2.16]]}, {"site": "O4", "mean": -1.59, "tensor": [[-1.99, -0.11, 0.5], [-0.03, -1.35, 0.28], [0.39, 0.29, -1.44]]}]}, "measured": ["Measured: refractive index 1.544 (farringtonite, at 589 nm, middle principal value, natural mineral).", "Measured: refractive index 1.559 (farringtonite, at 589 nm, greatest principal value, natural mineral).", "Measured: refractive index 1.54 (farringtonite, at 589 nm, least principal value, natural mineral)."], "structure": {"cell": {"a": 5.899, "b": 4.735, "c": 10.198, "beta": 90.6}, "sites": [["Mg", "2a", 0, 0, 0], ["Mg", "4e", 0.2614, 0.0121, 0.7228], ["P", "4e", 0.2444, 0.5756, 0.903], ["O", "4e", 0.033, 0.7306, 0.8384], ["O", "4e", 0.2249, 0.2454, 0.3957], ["O", "4e", 0.2437, 0.6876, 0.0445], ["O", "4e", 0.442, 0.6911, 0.8231]], "relaxed_in": "r²SCAN", "starting_structure": "a calculated one from the Materials Project"}, "ground_state": {"method": "r²SCAN", "program": "dft", "energy_above_hull_meV_per_atom": 0, "magnetic_order": "none"}, "run_times": {"this_property": ["HSE06 single point (26 atoms, 12 k-points): 14 s on 16 vCPUs (AMD EPYC).", "HSE06 DFPT permittivity and Born charges with their ground state (26 atoms, 12 k-points, further k-points of its own for the field's response): 68 s on 16 vCPUs (AMD EPYC).", "Together these used 22 vCPU-minutes."]}}